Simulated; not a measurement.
{"formula": "Ba(VO)2(PO4)2", "space_group": "P2_1/c", "property": "magnetic ordering temperature, exchange couplings and magnons", "method": {"name": "r²SCAN+U (U = 1 eV on V) fit to collinear orders' energies, with a classical Monte Carlo", "program": "The DFT code and UppASD 6.0.2", "known_error": "On oxides and fluorides with a U it was mostly too low, and came within a quarter of the measured ordering temperature for 7 of 9 in our first test but only 1 of 11 in a second, where it gave 0.1 to 2 times the measured one, and it was far too high for a ferromagnetic iodide."}, "notes": ["The couplings are from the energies of collinear orders, with the relaxed crystal held. 23 runs were made, in cells of up to 120 atoms. The k-meshes have 6 to 12 points.", "The magnons are from linear spin-wave theory without anisotropy.", "The Curie–Weiss temperature is much rougher than an ordering temperature, and can have the wrong sign where couplings compete.", "A coupling's neighbours are the number of such pairs that an atom of its first site has, on average.", "With the same couplings, quantum spins S would have mean-field and Curie–Weiss temperatures (S + 1)/S times as large as these classical ones.", "With a U the couplings and magnons may still be too strong. Classical spins order too low, which can hide that in the temperature.", "An element's sites are numbered as they come in the structure.", "The remaining notes are on the crystal's structure and ground state.", "r²SCAN+U can choose the wrong magnetic order, or give one to a crystal that really has none.", "A U can give moments to a compound with one d electron that really has none, as it does the metal SrVO₃, and VO₂, whose ions really pair."], "caution": "Some of these results are doubtful; see the notes after them.", "structure": {"cell": {"a": 5.238, "b": 9.218, "c": 16.266, "beta": 92.77}, "sites": [["Ba", "4e", -0.0026, 0.2037, 0.1825], ["V", "4e", 0.1224, 0.684, 0.5639], ["V", "4e", 0.4567, 0.048, 0.3419], ["P", "4e", 0.3805, 0.094, 0.8299], ["P", "4e", 0.3885, 0.2031, 0.5255], ["O", "4e", 0.1368, 0.0713, 0.8779], ["O", "4e", 0.1511, 0.1958, 0.0248], ["O", "4e", 0.1698, 0.6708, 0.117], ["O", "4e", 0.1952, 0.5223, 0.8027], ["O", "4e", 0.347, 0.5152, 0.2585], ["O", "4e", 0.3553, 0.7141, 0.4728], ["O", "4e", 0.3614, 0.1042, 0.4512], ["O", "4e", 0.3739, 0.5569, 0.6195], ["O", "4e", 0.3746, 0.1239, 0.6091], ["O", "4e", 0.3907, 0.2506, 0.2958]], "relaxed_in": "r²SCAN+U (U = 1 eV on V)", "starting_structure": "a measured one from the Crystallography Open Database"}, "values": {"neel_temperature_K": null, "mean_field_temperature_K": 11, "curie_weiss_temperature_K": -4.3, "model_keeps_the_order": true, "magnon_bandwidth_meV": 5.9, "fastest_magnon_speed_km_per_s": 1.8, "slowest_magnon_speed_km_per_s": 0.49, "mean_spins_with_what_they_induce_μB": {"V1": 1.0, "V2": 1.0}, "chief_couplings": [{"pair": "V1–V2", "distance_Å": 3.6, "neighbours": 1, "spins": "parallel", "J_meV": 0.1}, {"pair": "V1–V2", "distance_Å": 5.23, "neighbours": 1, "spins": "parallel", "J_meV": 0.22}, {"pair": "V1–V2", "distance_Å": 5.29, "neighbours": 1, "spins": "opposed", "J_meV": 0.04}, {"pair": "V1–V2", "distance_Å": 6.22, "neighbours": 1, "spins": "opposed", "J_meV": 0.03}, {"pair": "V1–V2", "distance_Å": 7.15, "neighbours": 1, "spins": "opposed", "J_meV": 0.03}, {"pair": "V2–V2", "distance_Å": 5.22, "neighbours": 1, "spins": "opposed", "J_meV": -0.68}, {"pair": "V2–V2", "distance_Å": 5.24, "neighbours": 2, "spins": "opposed", "J_meV": 0.03}, {"pair": "V2–V2", "distance_Å": 5.52, "neighbours": 2, "spins": "parallel", "J_meV": 0.14}, {"pair": "V1–V1", "distance_Å": 5.24, "neighbours": 2, "spins": "opposed", "J_meV": -1.35}]}, "ground_state": {"method": "r²SCAN+U", "program": "dft", "energy_above_hull_meV_per_atom": 6, "magnetic_order": "antiferromagnetic"}, "notes_on_the_results": {"notes": ["They are fitted to E = −Σ J e·e over pairs of unit vectors, so a positive J favours parallel spins. There are 16 couplings, out to 7.2 Å, which take in those of longer bonds. Of the couplings, 7 are too small to tell from none, and taken as none. The fit misses the energies by 0.01 meV per spin, where those energies span 2.0 meV per spin.", "All of one atom's couplings add up to: V1 +2.91, V2 +1.11 meV. In such a sum each counts as positive where it favours this order. In the model, parallel spins lie 1.6 meV per spin above this order, with the structure held.", "In the model this order is stable against every small turn, so no spiral, canting or other order lies lower.", "In a classical Monte Carlo (UppASD) it orders at 2.7 K, against 11 K in mean field. Many other orders have almost the same energy, and the order in which the simulated sample began may only be frozen in, so the Monte Carlo's figure is an upper bound."]}, "run_times": {"this_property": ["r²SCAN+U single point, 23 runs (spin-polarised): from 27 s (60 atoms, 12 k-points) to 87 s (120 atoms, 12 k-points) on 16 vCPUs (AMD EPYC), summing to 20 min.", "UppASD, classical Heisenberg Monte Carlo temperature scan with the model's ground state and spin waves (16 spins and 68 couplings per cell, supercells of some thousands of spins): 65 s on 16 vCPUs (AMD EPYC).", "Together these used 5.7 vCPU-hours."]}}